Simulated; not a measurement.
{"formula": "Ta", "space_group": "Im-3m", "property": "the elastic constants, and the bulk, shear and Young's moduli", "method": {"name": "small strains, starting from the crystal as relaxed in r²SCAN", "program": "VASP 6.6.1", "run_in": "r²SCAN", "as_run": ["VASP strained the relaxed crystal, in r²SCAN."], "in_general": "The cell is strained slightly along each independent direction, its atoms are relaxed, and the elastic constants are read from the stresses, in the ground state's own method and magnetic order. The moduli are Hill's means for a dense polycrystal at 0 K. They say how a perfect crystal gives at first, and nothing of when it yields or breaks. Our DFT code, VASP or ABINIT gives the forces and stresses, and our own scripts fit the constants to them. Outside our DFT code they also relax the atoms, and they correct VASP's stress for its cutoff."}, "notes": ["VASP strained the relaxed crystal, in r²SCAN."], "values": {"bulk_modulus_in_GPa": 204, "shear_modulus_in_GPa": 64, "Young's_modulus_in_GPa": 173}, "structure": {"cell": {"a": 3.303}, "sites": [["Ta", "2a", 0, 0, 0]], "relaxed_in": "r²SCAN", "starting_structure": "a measured one from the Crystallography Open Database"}, "notes_on_the_results": {"notes": ["Elastic constants in GPa (atoms relaxed under strains of about 2%): C₁₁ = 269, C₁₂ = 172, C₄₄ = 76.2.", "A polycrystal, by Hill's mean: bulk modulus 204 GPa, shear modulus 63.6 GPa, Young's modulus 173 GPa, Poisson's ratio 0.36."]}, "run_times": {"this_calculation": ["The learned potential PET-OMat, finite-difference Hessian to precondition DFT's relaxation, 2 runs (1 atom): 1 s each on 4 vCPUs (AMD EPYC).", "VASP, r²SCAN relaxation in a fixed cell for the elastic constants, 2 runs (1 atom, 28×28×28 k-mesh, 1 step): 1.8 to 2.6 min each on 16 vCPUs (AMD EPYC).", "Together these used 69 vCPU-minutes."]}}